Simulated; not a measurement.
{"formula": "LaRhAl3", "space_group": "I4mm", "property": "orbital make-up of the electronic states", "method": {"name": "r²SCAN, with Löwdin's projections of the states", "program": "our DFT code", "known_error": "In our tests on 61 crystals, our DFT code and VASP agreed within 0.05 eV on a centre and 1 point on a share nine times in ten, but another choice of orbitals often changes a share by 10 to 60% of itself, and typically moves a centre by 0.1 eV, or by 0.3 for an early metal's d and 0.7 for a metal's p."}, "notes": ["Our DFT code projects the states on free atoms' orbitals, made orthogonal by Löwdin's method, and our own script averages over energy, so counts and shares are approximate.", "A shell's centre is the mean energy of the middle 80% of its filled states, over all its element's atoms, and its marks are the means around their 10% and 90% points. Its count includes its share of the bonds, so a formally empty shell has one too.", "Energies are from the Fermi level, and states are counted down to −12 eV, or −17 for La 5d and Al 3p. A shell may have gaps between its marks, so its centre is a mean and needn't be a level. Weight in a distant band can pull a mark far out, and the centre too.", "Densities of states are of both spins, and are converged to about 5%, except beside narrow peaks and in dips. Those at the Fermi level are averaged over about 0.1 eV, so beside a steep edge they take in its tail.", "The rest of the states lies in shells that aren't named, such as most elements' outer s, or in no orbital, as between the atoms. Most metals' empty p shells aren't projected on, so their neighbours' counts and shares take in part of that weight.", "The d shell of La is wide enough to take in part of the neighbours' states, so its weight in the filled states and at the Fermi level can be too high.", "The f shell of La is empty in the free atom, so its count is mixed in from other states, and its weight in the filled states and at the Fermi level depends much on the projection."], "values": {"filled_shells": {"La 5d": {"electrons_per_atom": 2.1, "centre_eV": -2.17, "lower_mark_eV": -5.6, "upper_mark_eV": -0.3}, "La 4f": {"electrons_per_atom": 0.2, "centre_eV": -1.52, "lower_mark_eV": -4.1, "upper_mark_eV": -0.2}, "Rh 4d": {"electrons_per_atom": 8.5, "centre_eV": -2.52, "lower_mark_eV": -3.8, "upper_mark_eV": -1.1}, "Al 3p": {"electrons_per_atom": 2.1, "centre_eV": -2.81, "lower_mark_eV": -7.3, "upper_mark_eV": -0.5}}, "states_at_the_fermi_level_per_eV_per_atom": 0.6, "mean_states_per_eV_per_atom_in_ranges_from_the_fermi_level": {"−1.5 to 0 eV": 0.64, "−0.3 to 0 eV": 0.62, "0 to 0.3 eV": 0.62, "0 to 1.5 eV": 0.38}, "shares_at_the_fermi_level_percent": {"Al 3p": 41, "La 5d": 29, "Rh 4d": 18, "La 4f": 3, "the rest": 10}, "states_at_the_fermi_level_per_eV_per_atom_of_its_element": {"La 5d": 0.86, "La 4f": 0.09, "Rh 4d": 0.54, "Al 3p": 0.41}}, "structure": {"cell": {"a": 4.319, "c": 10.809}, "sites": [["La", "2a", 0, 0, 0], ["Rh", "2a", 0, 0, 0.364], ["Al", "2a", 0, 0, 0.5918], ["Al", "4b", 0, 0.5, 0.2497]], "relaxed_in": "r²SCAN", "starting_structure": "a calculated one from the Open Quantum Materials Database"}, "ground_state": {"method": "r²SCAN", "program": "our DFT code", "energy_above_hull_meV_per_atom": 73, "magnetic_order": "none"}, "notes_on_the_results": {"notes": ["Within 1.5 eV of the Fermi level the density of states, per eV and atom and averaged over about 0.1 eV, is highest (0.74) at −1.00 eV. Within 1.5 eV of the Fermi level it is lowest (0.25) at +0.95 eV."]}, "run_times": {"this_property": ["Our DFT code, r²SCAN single point with density of states (5 atoms, 9×9×9 k-mesh, 16×16×16 k-mesh for the density of states): 35 s on 4 vCPUs (AMD EPYC)."]}}